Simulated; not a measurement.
{"series": "CH2CHCHCO* → CHCHCHCO* + H*, on the clean faces of conductors", "what_changes": "the face", "about": "These values are gathered from the members' own records, and the series may have further members that aren't given here. A pair of members is compared in the methods that have both. The methods disagree on it if two put it in opposite orders, each by more than any stated margin, and it's otherwise too close to tell if one is within that margin. Signs are counted likewise. A percentage is null where the mean size is within the margin. Agreement between methods doesn't show that they're right.", "quantities": [{"quantity": "the reaction's energy, in eV", "methods_and_checks": ["Plane-wave PAW DFT. rev-vdW-DF2 made the structures and vibrations, from starts that learned potentials proposed, and r²SCAN+rVV10, optB88-vdW and RPBE are single points on those structures. optB88-vdW is close kin to rev-vdW-DF2, so their agreement shows little, and RPBE has no dispersion, so it binds large fragments too weakly. A star marks what is adsorbed. Each fragment is alone in its cell on a clean face, where a film that grows is crowded and rough. Energies are electronic, with no zero-point energy unless they say so. Against 9 binding energies of H, O and small molecules on Ru, Rh and Ir, derived from measurements, the mean absolute error was 0.33 eV (29% of the mean size) in rev-vdW-DF2, 0.49 (43%) in r²SCAN+rVV10, 0.33 (29%) in optB88-vdW and 0.29 (25%) in RPBE. In rev-vdW-DF2, all of them were too strong. RPBE's error is mostly that of NH₃ and two alkanes, which it binds too weakly or not at all. In rev-vdW-DF2, 7 differences between them of over 0.2 eV (0.61 on average) were 25% off, and 100% had the right sign. So rev-vdW-DF2 missed our pass mark (0.2 eV and 25%, with differences under 50% off and 85% right in sign). Trends between faces are barely tested. No measured case had a halogen, a precursor or a large ligand, or was on Mo or a compound."], "members": [{"member": "Rh(111)", "rev-vdW-DF2": 0.03, "r²SCAN+rVV10": -0.05, "optB88-vdW": 0.18, "RPBE": 0.17}, {"member": "Rh(211)", "rev-vdW-DF2": -0.11, "r²SCAN+rVV10": -0.19, "optB88-vdW": -0.02, "RPBE": 0.11}, {"member": "Ru(0001)", "rev-vdW-DF2": -0.38, "r²SCAN+rVV10": -0.44, "optB88-vdW": -0.22, "RPBE": -0.24}], "agreement": {"margin": 0.05, "all methods but RPBE": {"on_each_member's_sign": {"agree": 1, "disagree": 0, "too_close_to_tell": 2}, "on_each_pair's_order": {"agree": 3, "disagree": 0}}, "all methods": {"on_each_member's_sign": {"agree": 1, "disagree": 1, "too_close_to_tell": 1}, "on_each_pair's_order": {"agree": 3, "disagree": 0}}, "r²SCAN+rVV10 against rev-vdW-DF2": {"on_each_member's_sign": {"agree": 2, "disagree": 0, "too_close_to_tell": 1}, "on_each_pair's_order": {"agree": 3, "disagree": 0}, "mean_difference": -0.0733, "mean_absolute_difference_as_percent_of_the_mean_size": 42.3, "mean_absolute_difference_in_changes_between_members_as_percent_of_their_mean_size": 4.9}, "optB88-vdW against rev-vdW-DF2": {"on_each_member's_sign": {"agree": 1, "disagree": 0, "too_close_to_tell": 2}, "on_each_pair's_order": {"agree": 3, "disagree": 0}, "mean_difference": 0.133, "mean_absolute_difference_as_percent_of_the_mean_size": 76.9, "mean_absolute_difference_in_changes_between_members_as_percent_of_their_mean_size": 17.1}, "RPBE against rev-vdW-DF2": {"on_each_member's_sign": {"agree": 1, "disagree": 1, "too_close_to_tell": 1}, "on_each_pair's_order": {"agree": 3, "disagree": 0}, "mean_difference": 0.167, "mean_absolute_difference_as_percent_of_the_mean_size": 96.2, "mean_absolute_difference_in_changes_between_members_as_percent_of_their_mean_size": 19.5}}}, {"quantity": "the barrier, as the rise from the reactants to the highest of them, the top and the products, in eV", "methods_and_checks": ["Plane-wave PAW DFT. rev-vdW-DF2 made the structures and vibrations, from starts that learned potentials proposed, and r²SCAN+rVV10, optB88-vdW and RPBE are single points on those structures. optB88-vdW is close kin to rev-vdW-DF2, so their agreement shows little, and RPBE has no dispersion, so it binds large fragments too weakly. A star marks what is adsorbed. Each fragment is alone in its cell on a clean face, where a film that grows is crowded and rough. Energies are electronic, with no zero-point energy unless they say so. Against 15 barriers of small molecules on Ru, Rh, Ir and NiAl, derived from measurements (three are those of functionals that match molecular beams, one of them RPBE), the mean absolute error was 0.41 eV (46% of the mean size) in rev-vdW-DF2, 0.50 (55%) in r²SCAN+rVV10, 0.35 (39%) in optB88-vdW and 0.16 (18%) in RPBE. On average rev-vdW-DF2 put the 7 from the gas 0.56 eV (77%) too low, the 5 splittings on the surface 0.29 eV (31%) too low and the 3 recombinations 0.28 eV (22%) too high. In rev-vdW-DF2, 29 differences between them of over 0.2 eV (0.87 on average) were 58% off, and 86% had the right sign. So rev-vdW-DF2 missed our pass mark (0.2 eV and 25%, with differences under 50% off and 85% right in sign). RPBE met it. Trends between faces are barely tested. No measured case had a halogen, a precursor or a large ligand, or was on Mo or a silicide."], "members": [{"member": "Rh(111)", "rev-vdW-DF2": 0.57, "r²SCAN+rVV10": 0.54, "optB88-vdW": 0.69, "RPBE": 0.71}, {"member": "Rh(211)", "rev-vdW-DF2": 0.58, "r²SCAN+rVV10": 0.55, "optB88-vdW": 0.71, "RPBE": 0.82}, {"member": "Ru(0001)", "rev-vdW-DF2": 0.39, "r²SCAN+rVV10": 0.36, "optB88-vdW": 0.54, "RPBE": 0.51}], "agreement": {"margin": 0.05, "all methods but RPBE": {"on_each_member's_sign": {"agree": 3, "disagree": 0}, "on_each_pair's_order": {"agree": 2, "disagree": 0, "too_close_to_tell": 1}}, "all methods": {"on_each_member's_sign": {"agree": 3, "disagree": 0}, "on_each_pair's_order": {"agree": 2, "disagree": 0, "too_close_to_tell": 1}}, "r²SCAN+rVV10 against rev-vdW-DF2": {"on_each_member's_sign": {"agree": 3, "disagree": 0}, "on_each_pair's_order": {"agree": 2, "disagree": 0, "too_close_to_tell": 1}, "mean_difference": -0.03, "mean_absolute_difference_as_percent_of_the_mean_size": 5.8, "mean_absolute_difference_in_changes_between_members_as_percent_of_their_mean_size": 0.0}, "optB88-vdW against rev-vdW-DF2": {"on_each_member's_sign": {"agree": 3, "disagree": 0}, "on_each_pair's_order": {"agree": 2, "disagree": 0, "too_close_to_tell": 1}, "mean_difference": 0.133, "mean_absolute_difference_as_percent_of_the_mean_size": 26.0, "mean_absolute_difference_in_changes_between_members_as_percent_of_their_mean_size": 15.8}, "RPBE against rev-vdW-DF2": {"on_each_member's_sign": {"agree": 3, "disagree": 0}, "on_each_pair's_order": {"agree": 2, "disagree": 0, "too_close_to_tell": 1}, "mean_difference": 0.167, "mean_absolute_difference_as_percent_of_the_mean_size": 32.5, "mean_absolute_difference_in_changes_between_members_as_percent_of_their_mean_size": 63.2}}}]}